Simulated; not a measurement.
{"formula": "MgMnFe2C", "space_group": "P4/mmm", "property": "magnetic moments under pressure", "method": {"name": "r²SCAN, from cells of slightly less and more volume with the shape and atoms relaxed, at 0 K", "program": "dft", "known_error": "In our tests of r²SCAN on three strongly magnetic metals, the net moment's fall with pressure was within 12% of the measured one in two of them, but three times too small in YFe₂, and in 29 crystals whose d ln m/d ln V was 1 or more, another meta-GGA found no magnetic order in half, and typically differed by a factor of two in the rest."}, "notes": ["The remaining notes are on the crystal's structure and ground state.", "r²SCAN puts the magnetic metals Cr, Fe and Co too low in energy beside many of their compounds, so one that has been made can seem unstable, most of all where that element is among its competing phases.", "r²SCAN can give a metal moments that are too large, or that the real one lacks, and can choose the wrong order."], "caution": "The crystal's structure or ground state is in some doubt; see the notes after the results.", "structure": {"cell": {"a": 3.874, "c": 4.069}, "sites": [["Mg", "1a", 0, 0, 0], ["Mn", "1c", 0.5, 0.5, 0], ["Fe", "2e", 0, 0.5, 0.5], ["C", "1d", 0.5, 0.5, 0.5]], "relaxed_in": "r²SCAN", "starting_structure": "a calculated one from the Alexandria database"}, "values": {"log_moment_slope_with_log_volume": 0.92, "hydrostatic_bulk_modulus_GPa": 122}, "ground_state": {"method": "r²SCAN", "program": "dft", "energy_above_hull_meV_per_atom": 95, "magnetic_order": "antiferromagnetic"}, "notes_on_the_results": {"notes": ["With 2% less and more volume (steps of 0.02 in ln V), and the shape and atoms relaxed, in the same magnetic order, the pressure changes by +2.52 and −2.36 GPa, which is a bulk modulus of 122 GPa. Each 1% of volume changes a by 0.31% and c by 0.38%.", "The integral of the spin density's size, which is 1.82 μB per atom, changes by −1.91% when squeezed and by +1.78% when stretched, so d ln m/d ln V is 0.92.", "The remaining notes are on the crystal's structure and ground state.", "In its magnetic order, a distortion strains the crystal by up to 0.6% and shifts atoms by up to 0.07 Å, which is averaged out in the structure that is given."]}, "run_times": {"this_property": ["r²SCAN relaxation in a fixed cell, 9 runs (20 atoms, 405 k-points, spin-polarised): from 29 s (2 steps) to 3.1 min (4 steps) on 16 vCPUs, summing to 10 min."]}}